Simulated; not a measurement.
{"formula": "ScFe4In", "space_group": "F-43m", "property": "relaxed structure and formation energy", "method": {"name": "r²SCAN", "program": "dft", "known_error": "On magnetic metals in our tests, it missed measured formation enthalpies by 0.08 eV per atom and volumes by 2% on average. Its competing phases and elements may have used any of our builds. Put on one zero, their energies agreed within 0.13 meV per atom in nine of ten, but about one magnetic run in fifty ended in another state."}, "notes": ["A learned potential took the relaxation's first steps, and DFT finished it. No distortion of lower symmetry was looked for, except any that an order of spins or orbitals brings, so the crystal may be unstable against one.", "The hull is built from a list of measured and predicted phases of these elements, in the same method. Most of those were relaxed by a learned potential and then loosely by DFT, which in a few left the potential's cell as it was.", "In our tests the cohesive energies of 22 transition metals missed by 0.4 eV per atom on average, and a compound carries its elements' errors in proportion.", "The states at the Fermi level are averaged over about 0.1 eV.", "The formation energy is relative to hcp Sc (ferromagnetic in r²SCAN, unlike the real metal; the moments lower that metal by about 40 meV per Sc atom), ferromagnetic bcc Fe and tetragonal In.", "Our list of phases has no other structure of this formula, so none was compared.", "r²SCAN puts the magnetic metals Cr, Fe and Co too low in energy beside many of their compounds, so one that has been made can seem unstable, most of all where that element is among its competing phases. In our tests, the formation energies of CoSb, Co₂P, Zr₂Co, HfCo₂, FeGe, FeSi and Cr₃Si lay about 0.1 to 0.2 eV per atom above measured ones, but those of Pt's alloys with Cr or Fe (CrPt₃, FePt, FePt₃ and Fe₃Pt) lay about as far below.", "r²SCAN can give a metal moments that are too large, or that the real one lacks, and can choose the wrong order."], "values": {"formation_energy_eV_per_atom": -0.099, "energy_above_hull_meV_per_atom": 87, "cohesive_energy_eV_per_atom": 4.28, "band_gap_eV": 0.0, "states_at_fermi_level_per_eV_per_atom": 0.84, "unenhanced_sommerfeld_coefficient_mJ_per_K2_per_mol_of_atoms": 1.98, "density_g_per_cm3": 7.16, "volume_Å3_per_atom": 14.82, "magnetic_order": "ferromagnetic", "kind_of_order_is_decided_in_this_method": true, "net_moment_μB_per_formula_unit": 9.57, "dimensions_of_bonding": 3, "is_polar": false, "nearest_neighbours_Å": {"Fe–Fe": 2.49, "Fe–In": 2.94, "Sc–Fe": 2.94}, "neighbours": {"Sc": "12 Fe at 2.94 Å and 4 In at 3.07 Å", "Fe": "6 Fe (3 at 2.49 and 3 at 2.52 Å), 3 Sc at 2.94 Å and 3 In at 2.94 Å [icosahedron]", "In": "12 Fe at 2.94 Å and 4 Sc at 3.07 Å"}, "lowest_mixture_of_other_formulas": [{"formula": "Fe", "share_of_atoms": 0.667}, {"formula": "ScIn", "space_group": "P4/mmm", "share_of_atoms": 0.333, "formation_energy_eV_per_atom": -0.556, "structure_is_from": "the Materials Project"}], "energy_above_that_mixture_meV_per_atom": 87}, "structure": {"cell": {"a": 7.085}, "sites": [["Sc", "4a", 0, 0, 0], ["Fe", "16e", 0.6259, 0.6259, 0.6259], ["In", "4c", 0.25, 0.25, 0.25]], "relaxed_in": "r²SCAN", "before_relaxation": {"source": "a calculated one, made by putting other elements into a structure from the Materials Project or the Crystallography Open Database and relaxing it with the learned potential PET-OMat", "space_group": "F-43m", "cell": {"a": 6.973}, "sites": [["Sc", "4a", 0, 0, 0], ["Fe", "16e", 0.6253, 0.6253, 0.6253], ["In", "4c", 0.25, 0.25, 0.25]]}}, "notes_on_the_results": {"notes": ["The relaxed crystal is itself among the listed phases, one built by analogy with a form of ScNi₄In."]}, "run_times": {"relaxation_and_ground_state": ["r²SCAN single point, 2 runs (6 atoms, spin-polarised): 12 s (5×5×5 k-mesh) and 21 s (8×8×8 k-mesh, light settings) on 4 vCPUs (AMD EPYC).", "r²SCAN relaxation (6 atoms, 432 k-points, spin-polarised, 5 steps): 15 s on 4 vCPUs (AMD EPYC).", "r²SCAN relaxation, 3 runs (spin-polarised, 6 steps): from 13 s (6 atoms, 432 k-points) to 22 s (12 atoms, 256 k-points) on 16 vCPUs (AMD EPYC), summing to 51 s.", "r²SCAN single point, 8 runs: from 6 s (6 atoms, 8×8×8 k-mesh, light settings) to 30 s (12 atoms, 256 k-points, spin-polarised, light settings) on 4 vCPUs (AMD EPYC), summing to 2.5 min.", "r²SCAN single point, 2 runs (12 atoms, spin-polarised): 13 s (256 k-points, light settings) and 16 s (500 k-points) on 16 vCPUs (AMD EPYC).", "r²SCAN single point with band energies (6 atoms, 1,024 k-points, bands at 96 k-points, spin-polarised): 28 s on 4 vCPUs (AMD EPYC).", "Together these used 36 vCPU-minutes."]}}